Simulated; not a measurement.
{"formula": "Y2Pd4Au3", "space_group": "C2/m", "property": "electric field gradients and quadrupole couplings", "method": {"name": "r²SCAN", "program": "our DFT code", "known_error": "These runs use's own PAW data, which differ from the ground state's."}, "notes": ["The gradients are for atoms at rest. Vzz is the tensor's principal value of largest size. A coupling is the size of eQVzz/h, for the isotope's tabulated quadrupole moment Q (Stone, IAEA, INDC(NDS)-0833, 2021). A site's number counts its element's sites in the structure's order.", "Spin–orbit coupling is left out, which can move the gradients at and beside Au. In our tests it moved some heavy elements' by next to nothing, and Bi's in Bi₂Se₃ by over half."], "caution": "Some of these results are doubtful; see the notes after them.", "structure": {"cell": {"a": 8.602, "b": 4.567, "c": 8.481, "beta": 88.89}, "sites": [["Y", "4i", 0.376, 0, 0.233], ["Pd", "4i", 0.0505, 0, 0.3356], ["Pd", "4i", 0.3148, 0, 0.91], ["Au", "2a", 0, 0, 0], ["Au", "4i", 0.2835, 0, 0.5847]], "relaxed_in": "r²SCAN", "starting_structure": "a calculated one from the Alexandria database"}, "values": {"sites": {"Y": {"Vzz_1e21_V_per_m2": -2.34, "asymmetry": 0.94}, "Pd1": {"Vzz_1e21_V_per_m2": -2.83, "asymmetry": 0.8, "isotope": "105Pd", "quadrupole_coupling_size_MHz": 45.1, "highest_NQR_line_MHz": 12.3}, "Pd2": {"Vzz_1e21_V_per_m2": 4.8, "asymmetry": 0.4, "isotope": "105Pd", "quadrupole_coupling_size_MHz": 76.5, "highest_NQR_line_MHz": 22.3}, "Au1": {"Vzz_1e21_V_per_m2": -15.3, "asymmetry": 0.05, "Vzz_axis": "at 45° to its shortest bond (to Pd)", "isotope": "197Au", "quadrupole_coupling_size_MHz": 203, "highest_NQR_line_MHz": 102}, "Au2": {"Vzz_1e21_V_per_m2": 20.8, "asymmetry": 0.02, "Vzz_axis": "at 79° to its shortest bond (to Au)", "isotope": "197Au", "quadrupole_coupling_size_MHz": 275, "highest_NQR_line_MHz": 137}}}, "ground_state": {"method": "r²SCAN", "program": "our DFT code", "energy_above_hull_meV_per_atom": 86, "magnetic_order": "none"}, "notes_on_the_results": {"notes": ["By Löwdin's projections in our DFT code, Au1's d orbitals hold 9.68 electrons, and dxy + dx²−y² − (dxz + dyz)/2 − dz² is −0.02, with z along the axis of Vzz; Au2's d orbitals hold 9.69 electrons, and dxy + dx²−y² − (dxz + dyz)/2 − dz² is −0.01, with z along the axis of Vzz. These counts move charge from anions to cations, so they compare only between sites with like neighbours, and to about 0.03 electron. A positive imbalance makes Vzz more positive, but uneven p orbitals, which aren't counted, often outweigh it.", "The gradient at Pd1 and Pd2 is what is left of large parts that cancel. In our repeats of gradients over 0.3 × 10²¹ V/m² that passed our other checks, our DFT code's and VASP's sizes differed by over a quarter at 3 of 36 sites of Pd.", "The gradient at Au1 and Au2 is less sure than the known error says. Those of linear gold(I) were 11 to 38% too small, and those of square-planar gold(III) up to 1.9 mm/s off, most of all where the measured one is near zero.", "At Y, Pd1 and Pd2, a coarser mesh of k-points may change the gradient by up to a quarter, or by 0.04 × 10²¹ V/m² where it is small.", "Where the asymmetry is near 1, Vzz's sign and axis say little."]}, "run_times": {"this_property": ["Our DFT code, r²SCAN single point with electric field gradients (9 atoms, 2,400 k-points): 81 s on 16 vCPUs (Intel Xeon).", "Our DFT code, r²SCAN single point with electric field gradients on a coarser k-mesh as a check (9 atoms, 1,200 k-points): 2.0 min on 4 vCPUs (Intel Xeon).", "Our DFT code, r²SCAN single point (9 atoms, 540 k-points): 12 s on 16 vCPUs (AMD EPYC).", "Together these used 33 vCPU-minutes."]}}